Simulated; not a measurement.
{"formula": "CaF2", "space_group": "P-62m", "property": "elastic stiffness", "method": {"name": "r²SCAN, from the stresses under strains of about 1% with the atoms relaxed, at 0 K", "program": "dft", "known_error": "In our tests of r²SCAN on semiconductors and insulators without moments, the bulk modulus was typically 6% from the measured one (167 crystals), and the shear modulus 4%, mostly too high (57)."}, "notes": ["The constants are the independent ones, in Voigt's notation, with x along a and y in the plane of a and b.", "The first three moduli are a polycrystal's, as Hill's means of Reuss's and Voigt's bounds, and they give the sound speeds and the Debye temperature. The hydrostatic bulk modulus is a single crystal's, in the limit of zero pressure. The minimum conductivity is Cahill's estimate of what vibrations alone would carry in the same solid fully disordered, at high temperature, and isn't the crystal's.", "An elastically stable crystal can still have unstable vibrations.", "The remaining notes are on the crystal's structure and ground state.", "The gap of a halide in r²SCAN is typically 25 to 35% too narrow, by our tests."], "structure": {"cell": {"a": 6.007, "c": 3.489}, "sites": [["Ca", "1a", 0, 0, 0], ["Ca", "2d", "1/3", "2/3", 0.5], ["F", "3f", 0.4107, 0, 0], ["F", "3g", 0.7422, 0, 0.5]], "relaxed_in": "r²SCAN", "starting_structure": "a calculated one from the Open Quantum Materials Database"}, "values": {"bulk_modulus_GPa": 98.4, "shear_modulus_GPa": 47.1, "young_modulus_GPa": 122, "poisson_ratio": 0.29, "elastically_stable": true, "elastic_constants_GPa": {"C11": 165, "C12": 85.9, "C13": 57.4, "C33": 157, "C44": 51.7}, "density_g_per_cm3": 3.57, "hydrostatic_bulk_modulus_GPa": 97.9, "bulk_modulus_bounds_GPa": [97.9, 98.8], "shear_modulus_bounds_GPa": [46.6, 47.7], "universal_anisotropy_index": 0.13, "bulk_over_shear_modulus": 2.09, "young_moduli_along_x_y_z_GPa": [115, 115, 131], "linear_compressibilities_along_x_y_z_per_TPa": [3.04, 3.04, 4.13], "longitudinal_sound_speed_km_per_s": 6.72, "transverse_sound_speed_km_per_s": 3.64, "mean_sound_speed_km_per_s": 4.06, "debye_temperature_K": 526, "minimum_lattice_thermal_conductivity_W_per_m_K": 1.5}, "measured": ["Measured on CaF2 (fluorite, Fm-3m): Debye temperature 479 K (calorimetric).", "Measured on CaF2 (phase not stated): Debye temperature 474 K (17 to 328 K, calorimetric, mean value fitted over temperature range).", "Measured on CaF2 (Fm-3m): Debye temperature 470 K (calorimetric, Debye fit near T = 0.3 theta).", "Measured on CaF2 (Fm-3m): Poisson's ratio 0.28 (polycrystal, hot forged).", "Measured on CaF2 (cubic, Fm-3m): Poisson's ratio 0.29 (polycrystal, 293 K).", "Measured on CaF2 (fluorite, Fm-3m): Poisson's ratio 0.284 (298 K, Hill average of single-crystal constants, pulse ultrasonic).", "Measured on CaF2 (Fm-3m): Young's modulus 96 GPa.", "Measured on CaF2 (cubic, Fm-3m): Young's modulus 108 GPa (polycrystal, 293 K).", "Measured on CaF2 (Fm-3m): Young's modulus 96.5 GPa (single crystal).", "Measured on CaF2 (Fm-3m): bulk modulus 86 GPa (from measured single-crystal elastic constants).", "Measured on CaF2 (Fm-3m): bulk modulus 86 GPa (from single-crystal elastic constants).", "Measured on CaF2 (Fm-3m): bulk modulus 86.3 GPa (isothermal).", "Measured on CaF2 (CaF2 type, Fm-3m): density 3.18 g/cm³.", "Measured on CaF2 (fluorite, Fm-3m): density 3.2 g/cm³.", "Measured on CaF2 (Fm-3m): density 3.18 g/cm³ (natural).", "Measured on CaF2 (fluorite, Fm-3m): longitudinal speed of sound 6.68 km/s.", "Measured on CaF2 (Fm-3m): longitudinal speed of sound 6.696 km/s (273.1 K, Hill average of single-crystal constants).", "Measured on CaF2 (Fm-3m): longitudinal speed of sound 6800 m/s.", "Measured on CaF2 (Fm-3m): shear modulus 42.7 GPa (298 K, ultrasonic pulse superposition).", "Measured on CaF2 (cubic, Fm-3m): shear modulus 42 GPa (polycrystal, 293 K).", "Measured on CaF2 (cubic, Fm-3m): shear modulus 42 GPa (293 K, polycrystal average from single-crystal data).", "Measured on CaF2 (Fm-3m): transverse speed of sound 3.68 km/s (273.1 K, Hill average of single-crystal constants).", "Measured on CaF2 (fluorite, Fm-3m): transverse speed of sound 3.62 km/s (isotropic polycrystal average).", "Measured on CaF2 (fluorite, Fm-3m): transverse speed of sound 3.659 km/s (298 K, Hill average of single-crystal constants, pulse ultrasonic)."], "ground_state": {"method": "r²SCAN", "program": "dft", "energy_above_hull_meV_per_atom": 45, "magnetic_order": "none"}, "notes_on_the_results": {"notes": ["The remaining notes are on the crystal's structure and ground state.", "The crystal lies 45 meV per atom above another structure of this formula, a measured one (COD 2300449) in space group Fm-3m."]}, "run_times": {"this_property": ["r²SCAN relaxation in a fixed cell for the elastic constants, 2 runs (9 atoms, 225 k-points, 3 steps): 13 s each on 4 vCPUs (Intel Xeon).", "r²SCAN relaxation in a fixed cell for the elastic constants, 2 runs (9 atoms, 225 k-points, 4 steps): 8 s each on 16 vCPUs (AMD EPYC).", "Together these used 6.0 vCPU-minutes."]}}